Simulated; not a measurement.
{"material": "amorphous Al₇₆Zr₂₄ oxide", "nominal_atomic_percent": {"Al": 29.01, "O": 61.83, "Zr": 9.16}, "how_its_cells_were_made": "The learned potential PET-MAD-S 1.6 cooled 6 melts of about 99 atoms (starting temperature 3700 to 4200 K) at 81 to 93 K/ps, with its pressure corrected to DFT's, to 45% of their starting temperature, and then to 300 K in a few ps. VASP, in r²SCAN+rVV10 without spin, then relaxed each glass's atoms and volume at 0 K. Springs kept the hot anions from pairing. So fast a quench leaves more disorder than a real glass has, and the composition may really crystallise or unmix.", "cell": "Number 4 of 6. One cell's values scatter about the glass's.", "atoms_in_the_cell": {"Al": 28, "O": 60, "Zr": 9}, "structure": {"method": "A learned potential's quench, last relaxed in r²SCAN+rVV10 by our DFT code.", "cubic_cell_side_angstrom": 10.273, "positions_angstrom": {"Al": [[3.82, 5.0, 4.05], [6.93, 5.2, 5.31], [9.29, 9.24, 3.86], [8.64, 3.5, 7.3], [2.73, 9.89, 6.6], [8.35, 8.24, 1.6], [9.05, 6.61, 10.1], [5.99, 9.45, 6.25], [4.64, 8.88, 3.16], [6.19, 3.71, 2.71], [8.65, 5.97, 3.23], [2.36, 1.99, 8.18], [7.47, 2.99, 0.09], [1.75, 0.35, 2.63], [5.55, 8.48, 0.17], [5.26, 0.93, 8.39], [1.95, 2.34, 5.04], [7.09, 0.55, 3.55], [4.12, 6.18, 8.7], [6.06, 3.99, 8.04], [4.22, 7.22, 5.54], [6.21, 2.28, 5.66], [3.65, 0.84, 0.32], [1.59, 6.49, 9.35], [2.99, 7.52, 1.36], [6.5, 7.0, 7.83], [4.38, 1.63, 3.17], [0.93, 5.2, 1.69]], "O": [[7.35, 2.19, 2.91], [7.32, 4.77, 3.49], [5.18, 5.55, 5.05], [1.98, 0.56, 0.81], [0.54, 7.49, 8.28], [8.38, 6.21, 5.1], [3.82, 1.93, 9.19], [9.47, 7.57, 3.14], [6.57, 10.08, 7.87], [5.25, 2.79, 4.19], [7.19, 9.01, 0.39], [2.92, 9.05, 2.69], [4.68, 9.91, 9.88], [5.2, 8.53, 4.8], [1.98, 0.19, 8.16], [7.65, 3.79, 8.79], [1.52, 0.65, 5.76], [9.44, 9.54, 7.87], [4.39, 0.05, 6.9], [3.24, 6.01, 0.12], [2.66, 8.4, 5.73], [5.37, 0.2, 2.96], [4.63, 7.1, 7.23], [8.12, 6.47, 1.38], [2.17, 8.1, 10.15], [4.73, 4.52, 8.99], [9.59, 8.31, 0.31], [8.2, 6.85, 8.58], [9.98, 4.76, 2.91], [7.57, 3.45, 5.76], [4.16, 2.04, 1.49], [4.5, 4.57, 2.5], [8.93, 1.79, 7.51], [7.16, 8.06, 6.57], [0.3, 5.7, 0.06], [6.76, 1.5, 9.75], [2.45, 5.67, 7.99], [5.63, 2.44, 7.3], [9.79, 0.63, 10.1], [0.64, 9.51, 3.3], [9.81, 4.8, 7.22], [6.6, 5.36, 7.11], [1.13, 2.83, 9.0], [6.16, 3.76, 0.94], [8.99, 3.08, 0.96], [0.76, 6.41, 5.54], [2.42, 4.1, 4.62], [2.78, 1.38, 3.74], [1.71, 6.66, 2.26], [0.46, 1.78, 2.57], [5.57, 7.1, 9.39], [7.81, 9.36, 2.88], [6.57, 0.6, 5.28], [0.17, 2.8, 5.2], [2.5, 2.86, 6.7], [3.26, 6.68, 4.13], [9.79, 8.81, 5.5], [4.79, 7.88, 1.66], [1.95, 3.82, 1.22], [8.91, 0.74, 4.38]], "Zr": [[1.37, 4.73, 6.49], [0.71, 9.31, 9.39], [0.49, 2.31, 0.5], [9.26, 7.24, 6.75], [1.44, 7.71, 4.11], [4.0, 4.0, 0.62], [9.83, 0.59, 6.23], [8.02, 10.27, 9.23], [9.3, 2.81, 3.44]]}}, "density": {"method": "The volume that VASP's r²SCAN+rVV10 gave after the learned potential's quench.", "known_error": "It was 4% from the measured density (root mean square) in 45 oxide glasses and dense films.", "g_per_cm3": 3.89}, "thermal_conductivity": {"method": "Calculated by the harmonic theory of Allen and Feldman, in r²SCAN+rVV10 without spin, by our plane-wave PAW DFT code. That relaxed the cell's atoms again at its volume, to 0.003 eV/Å, and found its force constants by perturbation theory, at 500 eV and Γ. They were interpolated to 4×4×4 wavevectors, with the long-ranged forces of the Born charges. A mode's diffusivity sums its couplings to the others by the heat flux, and we gave that sum's delta function a Gaussian's standard deviation of 1.5 meV, which is four spacings of the lower half of the modes. The modes have Bose–Einstein statistics, and the structure is frozen at every temperature. Anharmonicity, the long free paths of sound waves, any electrons' heat and a film's interfaces are left out.", "known_error": "It usually reads low, and it failed its check on films. For about 55 bulk oxide glasses at room temperature, it gave a median 0.8 of the measured value, and 0.65 to 1.1 for eight in ten. About a quarter of those were measured as diffusivities, which we multiplied by our own heat capacities. For 19 oxide and nitride films the median was 0.8 too, but that range was 0.5 to 1.6, and it predicted the changes between one laboratory's films no better than assuming none. In–Zn and In–Ga–Zn oxides read 0.45 to 0.75, and no oxide of Hf or Zr could be checked. Other temperatures are nearly unchecked, and the cold values can be much lower still, as Si₃N₄'s was at 100 K.", "at_300_k_w_per_m_k": 1.22, "along_x_y_and_z_at_300_k_w_per_m_k": [1.24, 1.18, 1.25], "by_temperature_w_per_m_k": {"100 K": 0.482, "150 K": 0.75, "200 K": 0.956, "250 K": 1.11, "300 K": 1.22, "400 K": 1.37, "500 K": 1.45, "600 K": 1.5}}, "dielectric_response": {"method": "Perturbation theory in r²SCAN+rVV10 by our DFT code, on a shifted 2×2×2 mesh, with the ions' part from the harmonic modes at Γ. One soft mode can dominate that part in a cell.", "known_error": "These weren't themselves checked against measurements. In 356 oxide cells both constants were a median 2% above those of a method in VASP, whose static constant erred by about 25% against measured oxides. That one was 1.6 to 1.8 times too high for five of nine films with much La or Zr, and only 0.4 to 0.6 of the four highest measured constants, those of Nb₂O₅, SrTa₂O₆, LaLuO₃ and a bismuth borate.", "electronic_dielectric_constant": 3.34, "static_dielectric_constant": 12.7, "mean_born_charges_e": {"Al": 2.87, "O": -2.04, "Zr": 4.71}}, "run_times": ["r²SCAN+rVV10 relaxation, perturbation theory with a field and Allen–Feldman sums in our DFT code (97 atoms): 362 s on 16 vCPUs (AMD EPYC)."]}